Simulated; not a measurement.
{"formula": "Cu5Al3", "space_group": "Cmmm", "property": "electric field gradients and quadrupole couplings", "method": {"name": "r²SCAN", "program": "dft", "known_error": "In our tests on 74 crystals, 83 quadrupole couplings of various elements lay typically 10% from the measured ones, and within 25% four times in five, though small ones can be far off."}, "notes": ["The gradients are for atoms at rest. Vzz is the tensor's principal value of largest size. A coupling is the size of eQVzz/h, for the isotope's tabulated quadrupole moment Q (Stone, IAEA, INDC(NDS)-0833, 2021). A site's number counts its element's sites in the structure's order."], "caution": "Some of these results are doubtful; see the notes after them.", "structure": {"cell": {"a": 5.983, "b": 8.163, "c": 4.083}, "sites": [["Cu", "2a", 0, 0, 0], ["Cu", "4e", 0.25, 0.25, 0], ["Cu", "4h", 0.2666, 0, 0.5], ["Al", "2b", 0.5, 0, 0], ["Al", "4j", 0, 0.2361, 0.5]], "relaxed_in": "r²SCAN", "starting_structure": "a calculated one from the Alexandria database"}, "values": {"sites": {"Cu1": {"Vzz_1e21_V_per_m2": 0.72, "asymmetry": 0.98, "isotope": "63Cu", "quadrupole_coupling_size_MHz": 3.81, "highest_NQR_line_MHz": 2.19}, "Cu2": {"Vzz_1e21_V_per_m2": -3.09, "asymmetry": 0.24, "Vzz_axis": "towards a neighbouring Cu", "isotope": "63Cu", "quadrupole_coupling_size_MHz": 16.4, "highest_NQR_line_MHz": 8.3}, "Cu3": {"Vzz_1e21_V_per_m2": -0.89, "asymmetry": 0.91, "Vzz_axis": "along c", "isotope": "63Cu", "quadrupole_coupling_size_MHz": 4.76, "highest_NQR_line_MHz": 2.69}, "Al1": {"Vzz_1e21_V_per_m2": -0.45, "asymmetry": 0.75, "isotope": "27Al", "quadrupole_coupling_size_MHz": 1.6, "highest_NQR_line_MHz": 0.442}, "Al2": {"Vzz_1e21_V_per_m2": -0.19, "asymmetry": 0.63, "isotope": "27Al", "quadrupole_coupling_size_MHz": 0.668, "highest_NQR_line_MHz": 0.188}}}, "ground_state": {"method": "r²SCAN", "program": "dft", "energy_above_hull_meV_per_atom": 12, "magnetic_order": "none"}, "notes_on_the_results": {"notes": ["At Cu1, a coarser mesh of k-points changes the gradient by 6%.", "At Cu3, a coarser mesh of k-points changes the gradient by 10%.", "By Löwdin's projections, Cu1's d orbitals hold 9.76 electrons, and dxy + dx²−y² − (dxz + dyz)/2 − dz² is 0.00, with z along the axis of Vzz; Cu2's d orbitals hold 9.73 electrons, and dxy + dx²−y² − (dxz + dyz)/2 − dz² is −0.04, with z along the axis of Vzz; Cu3's d orbitals hold 9.73 electrons, and dxy + dx²−y² − (dxz + dyz)/2 − dz² is −0.02, with z along the axis of Vzz. These counts move charge from anions to cations, so they compare only between sites with like neighbours, and to about 0.03 electron. A positive imbalance makes Vzz more positive, but uneven p orbitals, which aren't counted, often outweigh it.", "At Al1 and Al2, a coarser mesh of k-points may change the gradient by up to a quarter, or by 0.04 × 10²¹ V/m² where it is small.", "Where the asymmetry is near 1, Vzz's sign and axis say little."]}, "run_times": {"this_property": ["r²SCAN single point with electric field gradients, 2 runs (8 atoms): 11 s (1,936 k-points) and 19 s (3,920 k-points) on 16 vCPUs (AMD EPYC).", "r²SCAN single point (8 atoms, 864 k-points): 17 s on 4 vCPUs (AMD EPYC).", "Together these used 9.1 vCPU-minutes."]}}